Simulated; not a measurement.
{"formula": "Hf2ZrAuN", "space_group": "P4/mmm", "property": "plasma frequency and Fermi velocity", "method": {"name": "r²SCAN", "program": "The DFT code and BoltzTraP2 26.3.1", "known_error": "In our tests on 28 metals, its plasma frequencies missed the measured ones by 13% in the median and were mostly too high, most of all in the magnets Fe and FeSn, at 1.7 and 2.6 times the measured."}, "notes": ["BoltzTraP2 interpolated the bands from 231 irreducible k-points. The sums over the Fermi surface are at 300 K, without spin–orbit coupling. The plasma frequency is Drude's, unscreened. All electrons are taken to have one mean free path λ, which isn't calculated. Correlations that make electrons heavier are left out."], "structure": {"cell": {"a": 4.388, "c": 4.442}, "sites": [["Hf", "2e", 0, 0.5, 0.5], ["Zr", "1a", 0, 0, 0], ["Au", "1c", 0.5, 0.5, 0], ["N", "1b", 0, 0, 0.5]], "relaxed_in": "r²SCAN", "starting_structure": "a calculated one from the Alexandria database"}, "values": {"plasma_frequency_eV": 3.94, "rms_fermi_velocity_1e5_m_per_s": 4.51, "resistivity_times_mean_free_path_1e-16_ohm_m2": 14.6, "lowest_plasma_frequency_eV": 3.81, "highest_plasma_frequency_eV": 4.18, "resistivity_times_mean_free_path_along_best_axis_1e-16_ohm_m2": 13.5, "resistivity_times_mean_free_path_along_worst_axis_1e-16_ohm_m2": 15.3}, "ground_state": {"method": "r²SCAN", "program": "dft", "energy_above_hull_meV_per_atom": 103, "magnetic_order": "none"}, "notes_on_the_results": {"notes": ["The plasma frequency is 3.81 eV in the ab plane and 4.18 along c, with a root mean square of 3.94. On their own k-mesh, these sums have 0.50 states per eV and atom at the Fermi level.", "The resistivity times λ is 15.3 × 10⁻¹⁶ Ω m² in the ab plane and 13.5 along c, with a harmonic mean of 14.6."]}, "run_times": {"this_property": ["r²SCAN single point with band energies, 3 runs (5 atoms, 500 k-points): from 10 s (bands at 100 k-points) to 20 s (bands at 231 k-points) on 4 vCPUs (AMD EPYC), summing to 48 s.", "BoltzTraP2, band interpolation and Boltzmann transport, 2 runs (5 atoms): 5 s (5 bands, 100 irreducible k-points) and 5 s (4 bands, 231 irreducible k-points) on 4 vCPUs (Intel Xeon).", "Together these used 3.9 vCPU-minutes."]}}